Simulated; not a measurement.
{"formula": "BaMgZn2", "space_group": "Pnma", "property": "Bader charges", "method": {"name": "r²SCAN, with Bader's analysis of the density", "program": "our DFT code", "known_error": "In our tests on over 100 crystals, our DFT code's and VASP's mean charges of an element differed by 0.01 e in the median, and by about 0.3 e at most, in perchlorates, where our DFT code's match a calculation with all the electrons."}, "notes": ["A Bader charge is not an oxidation state: in a salt it's usually smaller, and in an alloy it also counts how the atoms share the space.", "Our own script averages the atoms' charges, and gives any maximum of the density on a bond between two like atoms of a non-metal or metalloid to those atoms.", "Electrons between the atoms, as in an electride, count as an atom's unless the density has a maximum there."], "values": {"mean_charges_e": {"Ba": 1.14, "Mg": 1.19, "Zn": -1.17}, "mean_basin_volumes_Å3": {"Ba": 30.9, "Mg": 12.3, "Zn": 32.1}}, "structure": {"cell": {"a": 7.6, "b": 7.055, "c": 8.022}, "sites": [["Ba", "4c", 0.0161, 0.25, 0.1514], ["Mg", "4c", 0.3348, 0.25, 0.8079], ["Zn", "8d", 0.1421, 0.0737, 0.5462]], "relaxed_in": "r²SCAN", "starting_structure": "a calculated one from the Alexandria database"}, "ground_state": {"method": "r²SCAN", "program": "our DFT code", "energy_above_hull_meV_per_atom": 31, "magnetic_order": "none"}, "run_times": {"this_property": ["Our DFT code, r²SCAN single point with Bader charges (16 atoms, 216 k-points): 25 s on 16 vCPUs (AMD EPYC)."]}}